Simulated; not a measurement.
{"film": "amorphous In–Ga–Zn oxide (In:Ga:Zn = 1:4:1)", "defect": "one H in an oxygen vacancy", "method": "Plane-wave PAW DFT in VASP 6.6.1, with the potentials In_d, Ga_d_GW, Zn, O and H, at 450 eV, in a periodic amorphous cell of about 72 metal atoms, made self-consistent at the one k-point (¼, ¼, ¼). Each run begins with a rough one in PBEsol, which in a charged cell gives a BRMIX warning, as it starts from neutral atoms. Every run is a single point at a structure that r²SCAN relaxed in our DFT code, in a cell that a learned potential had quenched. A defect's structure is a minimum from a search about one site. It needn't be the lowest there, nor its charge the stable one. The cell has one defect for about 100 O, and a uniform background cancels any charge. Its O are matched to the perfect film's by the least movement, which also names any vacant site, and a distance from the defect is from the nearest of that site and its H. r²SCAN and LAK are meta-GGAs, and HSE06 is a screened hybrid. A quadrupole coupling, as NMR sees it, is C_Q = eQV_zz/h, where V_zz is the largest principal value in size of the electric field gradient at the nucleus, with the atoms at rest and no spin. η is that tensor's asymmetry, from 0 to 1, and near 1 the sign of C_Q means little. Q is 2.85783 for ²H, −25.58 for ¹⁷O, 772 for ¹¹⁵In, 107 for ⁷¹Ga and 122 for ⁶⁷Zn, in mb (Pyykkö, Mol. Phys. 116, 1328, 2018), the last good to 8%. The cores are frozen, so their polarisation is left out. The atoms described are any H, any hydroxyl's O, the nearest metal to any H on metal and, where electrons are trapped, the nearby metal or pair of metals whose spheres gain most s electrons in r²SCAN. Beside an H, those must also match the metals that hold the electrons in our DFT code. If that leaves no O or no metal, the most changed one is added, which is that within 4 Å whose 1s level the defect moves most, up or down. In, Ga and Zn count as bonded to O within 2.65, 2.35 and 2.5 Å, and to H within 2.45, 2.2 and 2.25, and H to O within 1.3.", "film's_making": "The film is modelled by 8 cubic, periodic and stoichiometric cells of 174 atoms, with no surface and no hydrogen of their own. A learned potential cooled each from a melt, at 10 K/ps from 1,900 to 700 K, at no pressure. r²SCAN relaxed the cells to zero pressure, though a cube keeps a shear stress of about 1 GPa, and aged them: it put a vacancy (neutral, and +2) or a proton at each O, or a hydride beside each metal atom, relaxed, undid that and relaxed again, and kept any form that was over 0.04 eV lower with no O–O or metal–metal bond. A wider search can still find lower ones. A sputtered or ALD film isn't made so, and its structure may differ.", "known_errors": "Against PySCF's r²SCAN with all electrons in 11 small molecules, the gradients at In, Ga and Zn were on average 10 to 12% too small with the usual potentials, and 2 to 4% with semicore ones, which free the next s and p shells. With either they were about 4% too small at O, and 3% too large at H. In four cells of amorphous InGaZnO₄, semicore potentials raised In's by 10%, Ga's by 9% and Zn's by 4%. No value here is corrected for that. In five defects' cells with the usual potentials, a cutoff of 600 eV or four k-points moved an element's in r²SCAN by under 1% on average. No larger cell was tried, and no second code has repeated a film.", "lab_check": "Against seven measured couplings of Zn, Ga and O in crystalline oxides and hydroxides, r²SCAN's median miss was 20%, which misses our bar of 15%, LAK's 20% and HSE06's 18%. r²SCAN's were 20 to 26% too small at three Ga, 43% at the one Zn, and up to 17% too large at three O. With semicore potentials, which we tried afterwards, its median miss was 18%. We found none at In or H, or in a film.", "series": "Quadrupole couplings: single H atoms in oxygen vacancies in amorphous In–Ga–Zn oxide (In:Ga:Zn = 1:4:1)", "cell": {"name": "cell 3, site 107", "atoms_with_no_defect": "In12 Ga48 Zn12 O102", "side_Å": 12.95, "film's_density_g/cm³": 5.53}, "charge": "−1", "hydrogen_is": "H on metal", "metals_about_the_vacant_site_in_the_perfect_film": "Ga3", "atoms_within_4_Å_of_the_defect_or_described_below,_by_their_numbers_in_this_cell,_xyz_in_Å": "the vacant site: -0.66 -1.00 -0.67; H 173: 0.00 0.00 0.00; Ga 55: 0.03 -0.81 1.30; Ga 23: 0.01 -1.03 -2.11; Ga 40: -2.23 -1.20 -1.21; O 112: 1.63 -1.61 -1.17; O 91: -0.36 2.51 -0.26; O 78: -1.29 0.07 2.27; O 74: 0.10 0.77 -2.55; O 129: -2.88 -2.22 0.19; O 170: -2.89 0.55 -0.59; Ga 52: 1.47 2.31 0.04; O 135: 1.62 -0.78 2.11; O 103: -0.30 -2.66 1.53; O 125: 2.67 1.21 -0.86; O 130: 1.51 2.15 1.90; Ga 50: 3.11 -0.57 -0.72; In 4: -2.58 1.42 1.41; O 171: -0.01 -1.93 -3.75; In 11: -1.35 2.14 -2.18; O 89: -3.21 -1.63 -2.74; Ga 37: -1.99 -3.38 1.33; Ga 45: 1.76 -3.44 -0.98; O 108: 0.30 -4.16 -1.76; Zn 68: 2.07 0.71 3.25", "about_this_form": ["Its H is bonded as at charge +1, and metals nearby trap the two further electrons. Except in Ga-rich films with no In, such forms nearly always lie over their site's form at +1 in HSE06, even with the Fermi level at the conduction edge."], "nuclei": [{"nucleus": "²H of atom 173", "is": "an H on metal", "neighbours_(and_how_many_O_each_metal_has)": "Ga at 1.53 Å (3 O); nearest O at 2.55 and 2.58 Å", "C_Q_MHz": {"r²SCAN": 0.081, "LAK": 0.085, "HSE06": 0.081}, "η": {"r²SCAN": 0.05, "LAK": 0.05, "HSE06": 0.05}}, {"nucleus": "¹⁷O of atom 135", "is": "the most changed O within 4 Å", "neighbours_(and_how_many_O_each_metal_has)": "Ga at 1.78 Å (3 O), Ga at 1.88 Å (5 O), Zn at 1.93 Å (5 O)", "from_the_defect_Å": 2.77, "in_the_perfect_film": "Ga at 1.80 Å (4 O), Zn at 1.97 Å (5 O), Ga at 1.98 Å (5 O)", "moved_from_there_Å": 0.45, "in_the_perfect_film_in_r²SCAN": {"C_Q_MHz": -4.88, "η": 0.76}, "C_Q_MHz": {"r²SCAN": 4.79, "LAK": 4.42, "HSE06": 4.97}, "η": {"r²SCAN": 0.69, "LAK": 0.7, "HSE06": 0.7}}, {"nucleus": "⁷¹Ga of atom 55", "is": "the nearest metal to an H on metal", "neighbours": "O at 1.78, 1.86 and 1.89 Å; H at 1.53 Å; nearest metal Zn at 3.21 Å", "from_the_defect_Å": 1.53, "in_the_perfect_film": "O at 1.80, 1.85, 1.85 and 1.88 Å; nearest metal Ga at 3.17 Å", "moved_from_there_Å": 0.33, "in_the_perfect_film_in_r²SCAN": {"C_Q_MHz": -12.8, "η": 0.72}, "C_Q_MHz": {"r²SCAN": -28.2, "LAK": -28.1, "HSE06": -28.9}, "η": {"r²SCAN": 0.68, "LAK": 0.68, "HSE06": 0.67}}, {"nucleus": "⁷¹Ga of atom 40", "is": "a metal with a share of the trapped electrons", "neighbours": "O at 1.85, 1.87 and 1.97 Å; nearest metal Ga at 2.42 Å", "from_the_defect_Å": 1.68, "in_the_perfect_film": "O at 1.81, 1.82, 1.86 and 1.87 Å; nearest metal Ga at 3.11 Å", "moved_from_there_Å": 0.4, "s_electrons_gained_in_r²SCAN": 0.12, "in_the_perfect_film_in_r²SCAN": {"C_Q_MHz": 11.0, "η": 1.0}, "C_Q_MHz": {"r²SCAN": -21.1, "LAK": -22.7, "HSE06": -22.3}, "η": {"r²SCAN": 0.9, "LAK": 0.85, "HSE06": 0.87}}, {"nucleus": "⁷¹Ga of atom 23", "is": "a metal with a share of the trapped electrons", "neighbours": "O at 1.85, 1.87 and 1.96 Å; nearest metal Ga at 2.42 Å", "from_the_defect_Å": 1.59, "in_the_perfect_film": "O at 1.81, 1.84, 1.87 and 1.92 Å; nearest metal Zn at 3.04 Å", "moved_from_there_Å": 0.5, "s_electrons_gained_in_r²SCAN": 0.09, "in_the_perfect_film_in_r²SCAN": {"C_Q_MHz": 25.7, "η": 0.34}, "C_Q_MHz": {"r²SCAN": 13.0, "LAK": 13.8, "HSE06": 13.7}, "η": {"r²SCAN": 0.78, "LAK": 0.92, "HSE06": 0.82}}], "other_atoms_within_4_Å": {"columns": "the atom (and its neighbours), its distance from the defect in Å, C_Q in MHz in the perfect film in r²SCAN, the same here in r²SCAN, LAK and HSE06, and η here in r²SCAN", "rows": ["O 112 (Ga3) 2.43 6.07 5.91 5.56 6.09 0.16", "O 91 (InGa2) 2.55 3.78 3.68 3.41 3.87 0.84", "O 78 (InGa2) 2.61 5.58 5.10 4.70 5.33 0.20", "O 74 (InGaZn) 2.67 5.25 5.33 4.88 5.53 0.54", "O 129 (InGa2) 2.67 4.70 4.71 4.34 4.92 0.27", "O 170 (InGa2) 2.71 4.56 3.64 3.40 3.80 0.14", "Ga 52 (4 O) 2.73 13.8 15.1 15.2 15.7 0.66", "O 103 (Ga3) 2.77 5.24 5.21 4.79 5.46 0.24", "O 125 (Ga2Zn) 3.06 5.93 6.30 5.93 6.47 0.50", "O 130 (Ga2Zn) 3.24 5.46 5.30 4.95 5.47 0.95", "Ga 50 (4 O) 3.24 13.2 9.8 9.8 -10.2 0.98", "In 4 (5 O) 3.27 -286 -309 -306 -325 0.59", "O 171 (InGa2) 3.28 5.87 5.37 4.96 5.58 0.23", "In 11 (5 O) 3.34 283 294 291 309 0.66", "O 89 (In2Ga) 3.35 5.42 4.73 4.25 5.03 0.15", "Ga 37 (4 O) 3.38 -19.7 -16.2 -16.2 -16.9 0.48", "Ga 45 (4 O) 3.45 -9.8 9.4 9.4 9.7 0.96", "O 108 (InGaZn) 3.48 5.46 5.35 5.06 5.53 0.38", "Zn 68 (5 O) 3.92 17.9 14.5 14.8 14.7 0.56"]}, "run_times": ["r²SCAN ground state, with core levels and field gradients, in VASP, 2 runs (174 atoms): 713 to 761 s each on 16 vCPUs (AMD EPYC, Intel Xeon).", "LAK ground state, with core levels and field gradients, in VASP (174 atoms): 999 s on 16 vCPUs (AMD EPYC).", "HSE06 ground state, with core levels and field gradients, in VASP (174 atoms): 3,945 s on 16 vCPUs (AMD EPYC)."]}